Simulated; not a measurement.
{"fragment": "SiI3CH2CHCH2", "formula": "SiC3H5I3", "face": "NiSi(111)", "about": "Part of a network of reactions for the thermal atomic layer deposition of NiSi on itself. The slab was cut from the crystal at rev-vdW-DF2's lattice (a = 5.156, b = 3.364, c = 5.600 Å), and is 8.2 Å thick, with its lowest 57% of atoms held and Ni and Si outermost. In rev-vdW-DF2 it had the lowest surface energy, by only 1 to 3%, of 39 endings of 9 low-index faces that aren't polar, each in its smallest cell, at chemical potentials midway between those of the film's equilibria with its two neighbouring solids. In rev-vdW-DF2's tests of this slab with Cl, CO and an adatom, a finer k-mesh than the energies' moved an energy of adsorption by up to 0.01 eV (0.8%), a wider cell (where the site was the same) by 0.009 eV (0.7%), and more held layers by 0.03 eV (2.3%), where the percentages are of those energies' mean size.", "method": "Plane-wave PAW DFT. rev-vdW-DF2 made the structures and vibrations, from starts that learned potentials proposed, and r²SCAN+rVV10, optB88-vdW and RPBE are single points on those structures. optB88-vdW is close kin to rev-vdW-DF2, so their agreement shows little, and RPBE has no dispersion, so it binds large fragments too weakly. A star marks what is adsorbed. Each fragment is alone in its cell on a clean face, where a film that grows is crowded and rough. Energies are electronic, with no zero-point energy unless they say so. The slab is Ni42Si48, with its lowest 51 atoms held, in a cell of 1.16 nm² by 27.5 Å, with a dipole correction. Its k-mesh is 2×2 shifted for structures and 3×3 shifted for energies, which are extrapolated from a Gaussian smearing of 0.2 eV. Each energy had a search for lower electronic states. rev-vdW-DF2's also tested for a magnet, and the other methods have spin only where it found one. Free molecules and solids were relaxed in rev-vdW-DF2 too, in cells and meshes of their own, and each method has one cutoff for them and the slab. Atoms count as bonded within 1.22 times the sum of their covalent radii plus 0.1 Å, and hollows of different stacking aren't told apart. Wavenumbers are with the slab held still, so by the reduced mass the stretch of a bond to one of its atoms is too low, by up to about half where that atom is much the lighter.", "search": "The learned potential PET-MAD relaxed 112 starts, which were made by bringing the free molecule down onto the face, so a form that lies behind a barrier isn't among them. It then tried 96 changes to the lowest. Another learned potential relaxed 144 more starts. DFT relaxed 5 of the proposed structures.", "known_errors": ["Against 9 binding energies of H, O and small molecules on Ru, Rh and Ir, derived from measurements, the mean absolute error was 0.33 eV (29% of the mean size) in rev-vdW-DF2, 0.49 (43%) in r²SCAN+rVV10, 0.33 (29%) in optB88-vdW and 0.29 (25%) in RPBE. In rev-vdW-DF2, all of them were too strong. RPBE's error is mostly that of NH₃ and two alkanes, which it binds too weakly or not at all. In rev-vdW-DF2, 7 differences between them of over 0.2 eV (0.61 on average) were 25% off, and 100% had the right sign. So rev-vdW-DF2 missed our pass mark (0.2 eV and 25%, with differences under 50% off and 85% right in sign). Trends between faces are barely tested. No measured case had a halogen, a precursor or a large ligand, or was on Mo or a compound.", "A random 75 early fragments were searched again, about three times as hard and from another seed. In rev-vdW-DF2 that found a state over 0.1 eV lower (3% of a mean formation energy) in 6 of them, by at most 0.8 eV. The larger ones among them had had about 50 to 65 starts on PET-MAD, where later ones have 112."], "adsorption_energy_eV": {"reaction": "SiI3CH2CHCH2(g) → SiI3CH2CHCH2*", "rev-vdW-DF2": -1.92, "r²SCAN+rVV10": -2.14, "optB88-vdW": -2.0, "RPBE": -0.43, "range": "1.71 eV, 105% of their mean size (0.22 eV without RPBE)", "signs": "agree"}, "formation_energy_eV": {"reaction": "3 CH4(g) + SiH4(g) + 3 HI(g) → SiI3CH2CHCH2* + 7 H2(g)", "rev-vdW-DF2": -1.12, "r²SCAN+rVV10": -1.07, "optB88-vdW": -1.29, "RPBE": 1.06, "range": "2.35 eV, 207% of their mean size (0.22 eV without RPBE)", "signs": "differ, but only by RPBE's"}, "desorption": {"about": "Whole, by detailed balance with an ideal gas, assuming that every collision sticks with no barrier, on 15 sites a nm². It may react sooner. The adsorbate's atoms vibrate harmonically on a rigid slab, with imaginary modes and those under 50 cm⁻¹ raised to that, which understates the entropy of what is loosely bound.", "°C": [200, 300, 400], "rev-vdW-DF2_zero_point_change_on_adsorbing_eV": 0.03, "free_energy_of_adsorption_at_10_Pa_eV": {"rev-vdW-DF2": [-0.31, 0.02, 0.35], "r²SCAN+rVV10": [-0.53, -0.2, 0.13], "optB88-vdW": [-0.39, -0.06, 0.27]}, "log10_rate_constant_per_s": {"rev-vdW-DF2": [0.3, 3.7, 6.1], "r²SCAN+rVV10": [-2.1, 1.8, 4.5], "optB88-vdW": [-0.6, 3.0, 5.5], "range": [2.4, 1.9, 1.6]}, "unbound_at_this_structure_or_too_weakly_bound_for_a_rate_in": ["RPBE"]}, "in_rev-vdW-DF2": {"bonded": "C to 1 Si (×2)", "bonds_to_the_slab_Å": {"C1–Si(s)": [1.93], "C4–Si(s)": [1.98]}, "own_bonds_Å": {"C1–C4": 1.54, "C4–C6": 1.54, "C6–Si9": 1.9, "Si9–I10": 2.48, "Si9–I11": 2.47, "Si9–I12": 2.48}, "bader_charge_e": -1.16, "bader_charges_e": {"C1": -0.63, "C4": -0.55, "C6": -0.68, "Si9": 1.95, "I10": -0.44, "I11": -0.47, "I12": -0.44}, "work_function_eV": {"clean": 4.92, "with_it": 4.65}, "largest_move_of_a_slab_atom_Å": 0.34, "wavenumbers_cm-1": "11 17 20 43 44 54 76 79 118 164 185 243 311 340 359 394 467 565 680 714 728 927 993 1010 1069 1101 1167 1191 1269 1374 1379 2871 2893 2916 2949 2965", "poses_and_their_eV_above_it_on_the_structures_mesh": [["C to 1 Si (×2)", 0.0], ["C to 1 Si (×2)", 0.03], ["C to 1 Si (×2)", 0.11], ["C to 1 Si (×2); I to 1 Si", 0.19], ["C to 1 Si (×2)", 0.45]], "structure_Å": "C1 0.00 0.00 1.74; H2 0.64 -0.31 2.59; H3 -0.22 1.08 1.87; C4 -1.31 -0.81 1.72; H5 -1.03 -1.87 1.85; C6 -2.28 -0.40 2.85; H7 -1.71 0.02 3.69; H8 -2.99 0.38 2.51; Si9 -3.31 -1.77 3.67; I10 -2.56 -4.05 3.03; I11 -3.06 -1.55 6.11; I12 -5.74 -1.60 3.21; Si(s) 0.93 -0.12 0.06; Si(s) -2.15 -0.79 -0.07"}, "run_times": ["a search for a fragment's poses with the learned potential PET-MAD (102 atoms): 1,088 s on 16 vCPUs (Intel Xeon).", "relaxations with a learned potential, and not DFT (102 atoms): 26 s on one shared H100.", "rev-vdW-DF2 relaxation of a slab, 6 runs (90 to 102 atoms): 40 to 809 s each on 16 vCPUs (AMD EPYC, Intel Xeon).", "rev-vdW-DF2 single point on a slab, with a search for lower electronic states, 3 runs (90 to 102 atoms): 25 to 373 s each on 16 vCPUs (AMD EPYC).", "r²SCAN+rVV10 single point on a slab, with a search for lower electronic states, 2 runs (90 to 102 atoms): 158 to 171 s each on 16 vCPUs (AMD EPYC).", "optB88-vdW single point on a slab, with a search for lower electronic states, 2 runs (90 to 102 atoms): 38 to 62 s each on 16 vCPUs (AMD EPYC).", "RPBE single point on a slab, with a search for lower electronic states, 2 runs (90 to 102 atoms): 40 to 99 s each on 16 vCPUs (AMD EPYC, Intel Xeon).", "rev-vdW-DF2 force constants of an adsorbate by finite differences in the DFT code, 2 runs (102 atoms): 459 to 857 s each on 16 vCPUs (AMD EPYC, Intel Xeon)."]}